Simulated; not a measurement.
{"formula": "SrPbTeO6", "space_group": "P-31c", "property": "Bader charges", "method": {"name": "r²SCAN, with Bader's analysis of the density", "program": "our DFT code", "known_error": "In our tests on over 100 crystals, our DFT code's and VASP's mean charges of an element differed by 0.01 e in the median, and by about 0.3 e at most, in perchlorates, where our DFT code's match a calculation with all the electrons."}, "notes": ["A Bader charge is not an oxidation state: in a salt it's usually smaller, and in an alloy it also counts how the atoms share the space.", "Our own script averages the atoms' charges, and gives any maximum of the density on a bond between two like atoms of a non-metal or metalloid to those atoms.", "The values leave out spin–orbit coupling.", "The remaining notes are on the crystal's structure and ground state.", "The gap in r²SCAN is typically 20 to 30% too narrow, by our tests."], "structure": {"cell": {"a": 5.466, "c": 10.595}, "sites": [["Sr", "2b", 0, 0, 0], ["Pb", "2c", "1/3", "2/3", 0.25], ["Te", "2d", "2/3", "1/3", 0.25], ["O", "12i", 0.0326, 0.3882, 0.6447]], "relaxed_in": "r²SCAN", "starting_structure": "a calculated one from the Alexandria database"}, "values": {"mean_charges_e": {"Sr": 1.72, "Pb": 2.16, "Te": 3.4, "O": -1.21}, "mean_basin_volumes_Å3": {"Sr": 18.0, "Pb": 14.3, "Te": 8.6, "O": 16.0}}, "ground_state": {"method": "r²SCAN", "program": "our DFT code", "energy_above_hull_meV_per_atom": 0, "magnetic_order": "none"}, "run_times": {"this_property": ["Our DFT code, r²SCAN single point with Bader charges (18 atoms, 196 k-points): 43 s on 4 vCPUs (Intel Xeon)."]}}